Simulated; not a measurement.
{"formula": "BaMg4Ag2Au", "space_group": "R-3m", "property": "plasma frequency and Fermi velocity", "method": {"name": "r²SCAN", "program": "The DFT code and BoltzTraP2 26.3.1", "known_error": "In our tests on 28 metals, its plasma frequencies missed the measured ones by 13% in the median and were mostly too high, most of all in the magnets Fe and FeSn, at 1.7 and 2.6 times the measured."}, "notes": ["BoltzTraP2 interpolated the bands from 968 irreducible k-points. The sums over the Fermi surface are at 300 K, without spin–orbit coupling. The plasma frequency is Drude's, unscreened. All electrons are taken to have one mean free path λ, which isn't calculated. Correlations that make electrons heavier are left out.", "These are the figures of the magnetic order that is given, and can change much with that order."], "caution": "The crystal's structure or ground state is in some doubt; see the notes after the results.", "structure": {"cell": {"a": 4.681, "c": 31.014}, "sites": [["Ba", "3a", 0, 0, 0], ["Mg", "6c", 0, 0, 0.1389], ["Mg", "6c", 0, 0, 0.4147], ["Ag", "6c", 0, 0, 0.2395], ["Au", "3b", 0, 0, 0.5]], "relaxed_in": "r²SCAN", "starting_structure": "a calculated one from the Alexandria database"}, "values": {"plasma_frequency_eV": 4.48, "rms_fermi_velocity_1e5_m_per_s": 5.93, "resistivity_times_mean_free_path_1e-16_ohm_m2": 16.7, "lowest_plasma_frequency_eV": 2.62, "highest_plasma_frequency_eV": 5.16, "resistivity_times_mean_free_path_along_best_axis_1e-16_ohm_m2": 13.4, "resistivity_times_mean_free_path_along_worst_axis_1e-16_ohm_m2": 33.6, "spin_polarisation_of_current_percent": 10}, "ground_state": {"method": "r²SCAN", "program": "dft", "energy_above_hull_meV_per_atom": 99, "magnetic_order": "ferromagnetic", "kind_of_order_is_decided_in_this_method": false}, "notes_on_the_results": {"notes": ["The plasma frequency is 5.16 eV in the ab plane and 2.62 along c, with a root mean square of 4.48.", "The resistivity times λ is 13.4 × 10⁻¹⁶ Ω m² in the ab plane and 33.6 along c, with a harmonic mean of 16.7.", "The mean plasma frequency is 3.32 eV for the majority spin and 3.01 eV for the minority spin, which add in squares. In these sums the two spins have 0.29 and 0.25 states per eV and atom, with root-mean-square velocities of 6.00 and 5.85 × 10⁵ m/s. With one relaxation time, the current's spin polarisation is 10%, in favour of the majority spin.", "The remaining notes are on the crystal's structure and ground state.", "The magnetic order is undecided, since no order with opposed spins was tried. DFT often gives a metal weak moments that the real one lacks, so this one's may not be real."]}, "run_times": {"this_property": ["r²SCAN single point with band energies, 8 runs (8 atoms, 578 k-points, spin-polarised): from 15 s (bands at 50 k-points) to 57 s (bands at 484 k-points) on 16 vCPUs, summing to 4.4 min.", "BoltzTraP2, band interpolation and Boltzmann transport, 4 runs (8 atoms, 12 bands): from 17 s (50 irreducible k-points) to 28 s (968 irreducible k-points) on 4 vCPUs (AMD EPYC), summing to 86 s.", "Together these used 77 vCPU-minutes."]}}